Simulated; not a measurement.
{"material": "amorphous Sb₃₉Ge₂₂Se₃₉", "family": "selector and phase-change alloys", "design": {"base": "Sb", "second": "Se", "second_percent": 39, "third": "Ge", "third_percent": 22, "fourth": null, "fourth_percent": 0}, "nominal_atomic_percent": {"Ge": 22.0, "Sb": 39.0, "Se": 39.0}, "method": "One cell of this glass, which learned potentials quenched from the melt and DFT then relaxed. One cell's values scatter about the glass's. The melts were cooled under a load, which was chosen to bring six trial glasses near their measured densities. So fast a quench leaves more disorder than a real glass has, and the composition may really crystallise or unmix. VASP then calculated the cells in r²SCAN+rVV10 at one k-point, without spin. A cell counts as relaxed if no force is over 0.15 eV/Å. A learned potential proposes how the ions follow a strain or a field, and directions in which it slides are pinned. That can leave one cell's modulus a fifth too high. The moduli are Voigt's averages, an upper bound. Neighbours are counted within 0.4 Å of the sum of their covalent radii but not across four-membered rings, and their means are over the atoms. The mean bond length averages each kind of bond's median. The formation energy is from the elements' crystals and molecules, whose runs had their own cutoff and k-meshes, with no correction. The electrons' responses are plain r²SCAN's. The spectrum is of independent electrons on a finer mesh, with the empty bands raised by HSE06's shift. Tauc's line is fitted where α is 100,000 to 400,000 per cm. The index is at 1550 nm, from that spectrum alone. The index leaves out the defects' absorption, below the Tauc gap or under 0.25 eV in r²SCAN. A nearly gapless cell's index can be a fifth from the others'.", "check_against_measurements": {"summary": "Against measurements on chalcogenide films and glasses, this method's mean error, and its root-mean-square error in a change, were: density 3% low and 4% (32 cases, and 1 with no value); Young's modulus 14% low and 20% (32 cases); index 7% high and 11% (18 cases); dielectric constant κ 4% high and 24% (8 cases, and 2 with no value); Tauc gap 22% low and 29% (27 cases). Over amorphous materials of all sorts, they were 1% high and 2% for 50 bond lengths, and 1% high and 13% for 53 coordination numbers. Between like materials the Tauc gap did no better than predicting no change. There were too few cases to judge dielectric constant κ. No formation energy or thermal conductivity was compared.", "properties": {"density": {"bar": "met", "least_change_taken_as_resolved": "10%"}, "Young's modulus": {"bar": "missed, with an error in a change of 20%, against a bar of 13% and 44% for predicting no change", "least_change_taken_as_resolved": "22%"}, "refractive index": {"bar": "missed, with an error in a change of 11%, against a bar of 3.5% and 22% for predicting no change", "least_change_taken_as_resolved": "13%"}, "mean bond length": {"bar": "missed, with an error in a change of 2.7% among films, against a bar of 2% and 22% for predicting no change", "least_change_taken_as_resolved": "4%"}, "mean coordination number": {"bar": "missed, with an error in a change of 13% (15% among films), against a bar of 10% and 69% for predicting no change", "least_change_taken_as_resolved": "17%"}}, "failed": {"Tauc gap, between like materials": "an error in a change of 29%, against a bar of 9% and 24% for predicting no change"}}, "atoms_in_the_cell": {"Ge": 22, "Sb": 40, "Se": 40}, "density_g_per_cm3": 5.348, "youngs_modulus_gpa": 25.955, "mean_coordination": 2.863, "mean_bond_length_angstrom": 2.646, "formation_energy_ev_per_atom": -0.055, "refractive_index": 4.419, "tauc_gap_ev": 0.598, "bulk_modulus_gpa": 20.806, "shear_modulus_gpa": 10.044, "hse06_gap_between_levels_at_gamma_ev": 0.652, "failures": ["It gave no response to a field. The electrons didn't reach self-consistency."], "structure_from_the_learned_potential": {"cubic_cell_side_angstrom": 14.341, "positions_angstrom": {"Ge": [[8.916, 1.3, 13.543], [13.91, 10.843, 9.553], [11.757, 3.529, 1.925], [10.758, 10.398, 3.678], [1.412, 10.003, 12.842], [12.522, 9.439, 5.217], [7.697, 2.626, 3.071], [2.225, 3.767, 10.14], [3.515, 2.051, 4.144], [4.611, 1.31, 0.973], [7.414, 6.854, 11.164], [12.059, 3.311, 10.746], [10.916, 6.236, 12.062], [14.198, 11.676, 11.819], [6.324, 0.958, 9.256], [4.74, 9.268, 2.998], [0.864, 2.279, 6.62], [1.193, 3.783, 13.312], [5.516, 13.955, 13.812], [6.294, 5.953, 3.094], [8.964, 13.571, 3.785], [0.642, 4.377, 3.09]], "Sb": [[2.123, 2.446, 1.862], [12.003, 5.016, 5.781], [13.466, 0.656, 7.971], [11.828, 11.695, 13.068], [10.571, 13.991, 9.555], [0.008, 0.442, 2.511], [2.308, 10.101, 3.651], [5.091, 9.04, 7.611], [3.814, 10.803, 13.865], [3.44, 13.026, 8.864], [0.259, 14.226, 11.121], [3.545, 10.242, 9.686], [4.648, 3.5, 7.728], [9.725, 13.479, 6.549], [13.865, 8.199, 9.633], [4.829, 12.77, 6.283], [14.057, 11.724, 5.265], [3.335, 12.412, 2.239], [2.144, 7.052, 1.251], [0.492, 9.408, 0.926], [7.1, 11.912, 0.207], [0.746, 12.524, 7.838], [5.69, 10.08, 11.561], [1.725, 0.381, 13.516], [5.747, 0.791, 3.315], [2.039, 8.049, 11.095], [8.78, 12.614, 11.348], [8.976, 7.849, 5.47], [11.883, 0.165, 12.149], [9.108, 1.927, 6.674], [0.261, 5.376, 7.083], [7.032, 11.288, 7.514], [5.689, 3.522, 14.182], [10.424, 10.276, 10.9], [9.83, 6.94, 2.746], [6.01, 11.643, 2.966], [12.617, 7.521, 0.89], [8.705, 4.919, 8.842], [1.407, 6.419, 4.663], [12.326, 14.056, 5.502]], "Se": [[8.824, 13.77, 0.8], [6.587, 12.756, 9.756], [8.16, 3.344, 0.807], [7.747, 4.623, 4.446], [2.544, 1.987, 8.507], [12.613, 1.495, 0.877], [11.17, 5.587, 9.719], [11.672, 11.404, 8.865], [4.464, 8.286, 0.804], [2.431, 5.962, 13.27], [2.166, 0.526, 5.435], [3.415, 5.496, 9.047], [8.757, 1.781, 9.43], [13.403, 7.615, 3.863], [6.205, 0.841, 6.764], [5.313, 7.526, 11.9], [11.16, 4.075, 12.966], [0.57, 8.023, 7.293], [0.081, 4.534, 10.926], [11.191, 8.244, 6.818], [5.293, 7.491, 4.577], [7.407, 4.495, 11.015], [9.79, 1.658, 3.706], [4.623, 4.677, 2.027], [6.724, 1.104, 12.378], [3.229, 2.768, 12.013], [8.596, 10.286, 4.732], [13.124, 3.182, 4.13], [3.24, 10.335, 6.192], [3.766, 4.132, 5.379], [11.53, 2.979, 7.399], [7.991, 7.487, 8.947], [7.54, 7.196, 1.555], [10.332, 9.303, 1.606], [0.421, 12.97, 0.662], [13.817, 5.034, 1.066], [12.723, 7.66, 12.579], [11.16, 12.593, 2.95], [9.049, 7.542, 12.742], [3.659, 13.213, 12.407]]}}, "structure_relaxed_by_dft": {"cubic_cell_side_angstrom": 14.405, "positions_angstrom": {"Ge": [[9.039, 1.301, 13.619], [14.003, 10.883, 9.556], [11.751, 3.442, 2.142], [10.964, 10.441, 3.999], [1.436, 10.098, 12.946], [12.669, 9.485, 5.757], [7.722, 2.616, 3.064], [2.304, 3.779, 10.153], [3.54, 2.087, 4.064], [4.581, 1.323, 0.891], [7.49, 6.823, 11.374], [12.085, 3.34, 10.744], [11.083, 6.255, 12.172], [14.33, 11.756, 11.826], [6.425, 0.96, 9.333], [4.751, 9.326, 3.057], [0.968, 2.213, 6.567], [1.078, 3.878, 13.31], [5.6, 14.058, 13.824], [6.214, 5.918, 3.028], [9.079, 13.662, 3.752], [0.584, 4.378, 3.105]], "Sb": [[2.096, 2.555, 1.779], [11.808, 5.174, 5.628], [13.661, 0.559, 7.97], [11.98, 11.801, 13.108], [10.67, 13.993, 9.612], [14.37, 0.548, 2.496], [2.311, 10.136, 3.74], [5.158, 9.117, 7.411], [3.832, 10.94, 14.01], [3.373, 12.939, 8.886], [0.342, 14.292, 11.104], [3.835, 10.155, 9.705], [4.69, 3.502, 7.692], [9.762, 13.521, 6.492], [14.036, 8.241, 9.726], [4.822, 12.909, 6.319], [14.095, 11.844, 5.097], [3.377, 12.438, 2.322], [2.004, 7.129, 1.279], [0.38, 9.513, 0.954], [7.09, 11.925, 0.111], [0.754, 12.485, 7.711], [6.001, 10.156, 11.608], [1.789, 0.433, 13.556], [5.774, 0.769, 3.188], [2.134, 8.153, 11.171], [8.832, 12.696, 11.439], [8.574, 7.766, 5.403], [12.045, 0.191, 12.169], [9.147, 1.954, 6.775], [0.018, 5.392, 6.995], [7.106, 11.42, 7.497], [5.761, 3.526, 14.117], [10.51, 10.34, 11.001], [9.754, 6.973, 2.82], [6.087, 11.709, 2.971], [12.603, 7.587, 0.917], [8.908, 5.423, 8.701], [1.141, 6.535, 4.625], [12.392, 14.136, 5.505]], "Se": [[9.053, 13.639, 0.565], [6.675, 12.832, 9.804], [8.178, 3.356, 0.813], [7.566, 4.575, 4.484], [2.662, 1.962, 8.572], [12.582, 1.506, 0.881], [11.339, 5.71, 9.817], [11.727, 11.273, 8.84], [4.3, 8.426, 0.837], [2.357, 6.054, 13.375], [2.244, 0.467, 5.336], [3.449, 5.511, 9.026], [8.89, 1.721, 9.487], [13.273, 7.745, 3.952], [6.193, 0.837, 6.798], [5.574, 7.687, 12.379], [11.344, 4.077, 13.019], [0.673, 7.927, 7.381], [0.126, 4.522, 10.806], [10.623, 7.276, 6.948], [5.052, 7.371, 4.489], [7.64, 4.532, 10.903], [9.849, 1.738, 3.746], [4.584, 4.708, 1.868], [6.853, 1.151, 12.407], [3.21, 2.866, 12.132], [8.691, 10.308, 4.994], [13.263, 3.056, 4.174], [3.11, 10.416, 6.253], [3.631, 4.114, 5.419], [11.465, 3.183, 7.389], [8.006, 7.839, 9.28], [7.514, 7.178, 1.532], [10.331, 9.374, 1.9], [0.497, 13.099, 0.667], [13.812, 5.096, 1.11], [12.889, 7.701, 12.684], [11.234, 12.593, 2.952], [9.212, 7.477, 12.929], [3.717, 13.334, 12.427]]}}, "run_times": ["melt and quench on a learned NEP in LAMMPS, and an anneal on PET-MAD-S 1.6, 6 runs (98 to 102 atoms): 1,105 to 1,351 s each on 4 vCPUs (AMD EPYC).", "r²SCAN+rVV10 relaxation in VASP, 6 runs (98 to 102 atoms): 375 to 1,826 s each on 16 vCPUs (AMD EPYC, Intel Xeon).", "r²SCAN response to a field in VASP, 3 runs (98 to 102 atoms): 2,916 to 3,822 s each on 16 vCPUs (AMD EPYC).", "r²SCAN+rVV10 force constants in VASP, 2 runs (98 atoms): 388 to 588 s each on 16 vCPUs (AMD EPYC, Intel Xeon).", "r²SCAN+rVV10 elastic constants in VASP, 6 runs (98 to 102 atoms): 631 to 1,219 s each on 16 vCPUs (AMD EPYC, Intel Xeon).", "HSE06 levels in VASP, 4 runs (98 to 102 atoms): 154 to 420 s each on 16 vCPUs (AMD EPYC, Intel Xeon).", "r²SCAN optical spectrum in VASP, 4 runs (98 to 102 atoms): 313 to 757 s each on 16 vCPUs (AMD EPYC, Intel Xeon).", "r²SCAN response to a field in VASP, with no result: 4,771 s on 16 vCPUs (AMD EPYC)."]}